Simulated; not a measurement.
{"formula": "Ag3InAl2Se6", "space_group": "I-4", "property": "point defect", "of": {"defect": "Al vacancy", "site": ["Al", "2d", 0, 0.5, 0.75]}, "method": {"name": "HSE06 supercell at one k-point, with the atoms held where r²SCAN+rVV10 left them after a search in PBEsol, and corrected for its size", "program": "VASP 6.6.1, with our DFT code for the band gap and the permittivities, and pydefect 0.10.1 for the correction", "known_error": "This sort of defect wasn't checked systematically, but donors' levels deeper than 0.1 eV were 0.3 eV from measured ones on average, and anion vacancies' 0.5 eV."}, "notes": ["Charges from +3 to −3 were calculated, in a supercell of 96 atoms whose images lie 12.0 Å apart. There, at one mean-value k-point, away from Γ, VASP relaxed 43 defect structures with PBEsol, and then, with r²SCAN+rVV10, the best at each charge that the defect held. A relaxation stops, often at its first step in the second functional, once it is predicted to gain under 4 meV more in the first or 8 meV in the second, and that gain is counted. One that runs out of steps may have up to 50 meV left. The size correction (after Kumagai and Oba) uses a static permittivity taken as 9.1 to 9.2 by axis. In our DFT code's perturbation theory with r²SCAN a polar vibration is too near zero in frequency to fix the permittivity, and that vibration is taken as real and very soft. Of three sites it is on the one that is lowest at a charge of −3, by 0.06 and 0.07 eV in PBEsol. Its other charges were started only there, and on another site its levels may differ.", "The remaining notes are on the crystal's structure and ground state.", "r²SCAN+rVV10 puts Cu's and Ag's filled d levels too high, so such a compound's gap is typically 0.6 to 1.1 eV too narrow, and can close."], "caution": "Some of these results are doubtful; see the notes after them.", "values": {"host_band_gap_eV": 1.81, "stable_charges": null, "transition_levels": [{"charges": "+3/+2", "above_valence_band_eV": 0.0, "below_conduction_band_eV": 1.81}, {"charges": "+2/0", "above_valence_band_eV": null, "below_conduction_band_eV": null}, {"charges": "0/-1", "above_valence_band_eV": 0.68, "below_conduction_band_eV": 1.13}, {"charges": "-1/-3", "above_valence_band_eV": null, "below_conduction_band_eV": null}]}, "structure": {"cell": {"a": 6.024, "c": 33.53}, "sites": [["Ag", "2a", 0, 0, 0], ["Ag", "2c", 0, 0.5, 0.25], ["Ag", "4e", 0, 0, 0.3365], ["Ag", "4f", 0, 0.5, 0.5792], ["In", "4e", 0, 0, 0.166], ["Al", "2b", 0, 0, 0.5], ["Al", "2d", 0, 0.5, 0.75], ["Al", "4f", 0, 0.5, 0.0804], ["Se", "8g", 0.2134, 0.2517, 0.4601], ["Se", "8g", 0.2269, 0.2609, 0.12], ["Se", "8g", 0.2319, 0.2677, 0.7902]], "relaxed_in": "r²SCAN+rVV10", "starting_structure": "a guess, made by putting other elements into another crystal's structure, and relaxing or resizing it with learned potentials"}, "ground_state": {"method": "r²SCAN+rVV10", "program": "our DFT code", "energy_above_hull_meV_per_atom": 1, "magnetic_order": "none"}, "notes_on_the_results": {"notes": ["VASP then ran HSE06 on eight of the defect's structures and on the perfect cell, with the atoms held. Those are the states that were stable in r²SCAN or might become so, and the hybrid hasn't tested any other charge. The valence-band top is the perfect cell's highest level, moved by r²SCAN's step from its k-point to the true top, and the gap of 1.8 eV is HSE06's by our DFT code.", "At a charge of +1 its lowest structure was run only without spin, between two states that have spin. So a lower state there may have been missed, and the level that skips it isn't settled.", "A hybrid can put a charge's structures and spins in another order than r²SCAN+rVV10 does, and tends to favour bonds between anions. So any other one that r²SCAN+rVV10 had relaxed was to be repeated too, if by r²SCAN+rVV10's differences of energy it would come within 0.2 eV of being stable in HSE06, or within 0.8 eV where it has more such bonds than r²SCAN+rVV10's choice. That added two runs, at a charge of +1 and −1. For the charge of +1, a state with one more such bond lies 0.10 eV below the first one that HSE06 ran, and takes its place. r²SCAN+rVV10 had put it 0.34 eV above its own choice. For the charge of −1, a state with one more such bond and no unpaired electron lies 0.43 eV below the first one that HSE06 ran, and takes its place. r²SCAN+rVV10 had put it 0.11 eV above its own choice.", "The level (+3/+2) lies 0.00 eV above the valence-band top and 1.81 eV below the conduction-band bottom. (+2/0) isn't settled, and came out 0.21 eV above the valence-band top and 1.60 eV below the conduction-band bottom. It takes more than one electron at once (negative U), and there the charge +1 lies 0.16 eV higher. (0/−1) lies 0.68 eV above the valence-band top and 1.13 eV below the conduction-band bottom.", "At a charge of −3, its 4 nearest Se (at first 2.39 Å away) move about 0.25 Å inwards. At a charge of −1, its 4 nearest Se (at first 2.39 Å away) move by 0.2 to 0.6 Å inwards, and two Se have formed a bond of 2.43 Å. At a charge of 0, with one unpaired electron and 55% of the atoms' spin on two Se, its 4 nearest Se (at first 2.39 Å away) move by 0.3 to 0.5 Å inwards, and two Se have formed a bond of 2.43 Å. At a charge of +2, with one unpaired electron and 79% of the atoms' spin on four Se, one Se atom nearby moves 2.6 Å, into the empty site, and then has 3 Se at 2.50 to 2.53 Å. At a charge of +3, one Se atom nearby moves 2.3 Å, into the empty site, and then has 3 Se at 2.44 Å.", "At a charge of −1 or above, the vacancy's holes can bond the anions around it in many ways. So further starting structures brought those anions together, or moved one towards the empty site. The most promising new structures, if any, were also relaxed in r²SCAN+rVV10, and count where it finds them clearly lower. A still lower one isn't ruled out. That near the valence-band top, and at so high a charge, (+3/+2) and (+2/0) may not lie in the gap at all, given the error of the correction for the cell's size.", "At a charge of +2 and +3 it has in effect become Se on Al's site beside a vacancy of Se. No barrier to that change was calculated, so a plain vacancy may persist, with other levels. Only the nearest neighbours are listed, so longer bonds may be left out.", "Separate calculations, on this crystal or similar ones, suggest that, at a charge of −2, the vacancy may have a lower structure than this search found, in which an atom of another element has left its own site for the empty one. So the values that this is estimated to change most aren't given, and others may be off by some tenths of an eV. The other values and notes are for the structures that were found, which may persist behind a barrier that wasn't calculated."]}, "run_times": {"this_property": ["Our DFT code, r²SCAN single point (24 atoms, 25 k-points): 26 s on 4 vCPUs (AMD EPYC).", "Our DFT code, r²SCAN single point (24 atoms, 72 k-points): 22 s on 16 vCPUs (AMD EPYC).", "Our DFT code, r²SCAN single point with band energies, 3 runs (24 atoms): from 25 s (49 k-points, bands at 4 k-points) to 31 s (25 k-points, bands at 32 k-points) on 16 vCPUs (AMD EPYC), summing to 82 s.", "Our DFT code, HSE06 single point with band energies (24 atoms, 25 k-points, bands at 1 k-point): 3.0 min on 32 vCPUs (AMD EPYC).", "Our DFT code, r²SCAN DFPT Γ-point phonons, permittivity and Born charges with their ground state (24 atoms, 49 k-points, 200-point k-mesh for the density and further k-points of its own for the field's response): 16 min on 16 vCPUs (AMD EPYC).", "pydefect, finite-size charge corrections, 69 runs: 2 to 5 s each on 4 vCPUs, summing to 3.0 min.", "Its runs, timed or not, include those on the perfect crystal, and the semilocal search for the defect's structures."]}}